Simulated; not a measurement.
{"step": "OH* → H* + O*", "face": "hexagonal MoSi₂(10-11)", "about": "Part of a network of reactions for the thermal atomic layer deposition of MoSi2 on itself. The slab was cut from the crystal at rev-vdW-DF2's lattice (a = 4.612, c = 6.600 Å), and is 6.8 Å thick, with its lowest 45% of atoms held and Si outermost. In rev-vdW-DF2 it had the lowest surface energy, by only 0.7%, of 24 endings of 6 low-index faces that aren't polar, each in its smallest cell, at chemical potentials midway between those of the film's equilibria with its two neighbouring solids. In rev-vdW-DF2's tests of this slab with Cl, CO and an adatom, a finer k-mesh than the energies' moved an energy of adsorption by up to 0.02 eV (1.5%), a wider cell (where the site was the same) by 0.02 eV (1.3%), and more held layers by 0.03 eV (2.0%), where the percentages are of those energies' mean size. The solid MoSi2 of a cycle's reactions is the usual form, against which this one's static energy is +0.028 eV an atom in rev-vdW-DF2. The film is taken to be this form of the crystal, though it may grow in another, or be amorphous.", "method": "Plane-wave PAW DFT in our DFT code. rev-vdW-DF2 made the structures and vibrations, from starts that learned potentials proposed, and r²SCAN+rVV10, optB88-vdW and RPBE are single points on those structures. optB88-vdW is close kin to rev-vdW-DF2, so their agreement shows little, and RPBE has no dispersion, so it binds large fragments too weakly. A star marks what is adsorbed. Each fragment is alone in its cell on a clean face, where a film that grows is crowded and rough. Energies are electronic, with no zero-point energy unless they say so. The slab is Mo18Si42, with its lowest 27 atoms held, in a cell of 1.07 nm² by 22.5 Å, with a dipole correction. Its k-mesh is 2×2 shifted for structures and 3×3 for energies, which are extrapolated from a Gaussian smearing of 0.2 eV. Each energy had a search for lower electronic states. rev-vdW-DF2's also tested for a magnet, and the other methods have spin only where it found one. Wavenumbers are with the slab held still, so by the reduced mass the stretch of a bond to one of its atoms is too low, by up to about half where that atom is much the lighter. Reactants and products are each at their lowest found, and apart, from runs that aren't among those timed here. Atoms count as bonded within 1.22 times the sum of their covalent radii plus 0.1 Å, and hollows of different stacking aren't told apart.", "search": "The learned potential PET-MAD began 18 scans and 40 guesses with the bonds half made, and refined the lowest, which it also tried at 24 other places. Another learned potential climbed from 32 copies of the lowest tops. DFT tried 3 of the lowest paths, and a lower one may exist. Moves between sites and conformers are taken to be faster than the step. One calculator jumped between all these structures, which is the likely cause of any warning on its trajectory's energy.", "known_errors": ["Against 15 barriers of small molecules on Ru, Rh, Ir and NiAl, derived from measurements (three are those of functionals that match molecular beams, one of them RPBE), the mean absolute error was 0.41 eV (46% of the mean size) in rev-vdW-DF2, 0.50 (55%) in r²SCAN+rVV10, 0.35 (39%) in optB88-vdW and 0.16 (18%) in RPBE. On average rev-vdW-DF2 put the 7 from the gas 0.56 eV (77%) too low, the 5 splittings on the surface 0.29 eV (31%) too low and the 3 recombinations 0.28 eV (22%) too high. In rev-vdW-DF2, 29 differences between them of over 0.2 eV (0.87 on average) were 58% off, and 86% had the right sign. So rev-vdW-DF2 missed our pass mark (0.2 eV and 25%, with differences under 50% off and 85% right in sign). RPBE met it. Trends between faces are barely tested. No measured case had a halogen, a precursor or a large ligand, or was on Mo or a silicide.", "A random 162 steps were searched again on PET-MAD alone, about three times as hard and from another seed. In rev-vdW-DF2 its top was over 0.1 eV lower (about 14% of a typical barrier) in 24, and that much higher in 11. Only 10 of the lower ones were converged saddles that lead to the products, and those were at most 0.5 eV lower.", "As a test of the program alone, VASP made r²SCAN+rVV10 single points on the same structures for 1099 steps of smaller fragments without spin. Its barriers differed from our DFT code's by a mean 0.004 eV (0.6% of their mean size), and by at most 0.03."], "outcome": "The top is a saddle that was converged on DFT's forces, with a negative curvature along its mode. DFT relaxations from its two sides gave the structures before and after it. Those could stop at 0.05 eV/Å, so either may be a shelf and no true minimum.", "top_above_the_reactants_eV": {"rev-vdW-DF2": 0.86, "r²SCAN+rVV10": 1.02, "optB88-vdW": 0.89, "RPBE": 0.94, "range": "0.16 eV, 17% of their mean size (0.16 eV without RPBE)"}, "reaction_energy_eV": {"rev-vdW-DF2": -0.31, "r²SCAN+rVV10": -0.31, "optB88-vdW": -0.32, "RPBE": -0.32, "range": "0.01 eV, 3% of their mean size (0.01 eV without RPBE)", "signs": "agree"}, "rates": {"about": "By transition-state theory, at kT/h over the highest in free energy of the top and the two sides, with no tunnelling, diffusion or count of equivalent paths. Where two fragments meet, a constant is per site, and is to be multiplied by both coverages. The adsorbate's atoms vibrate harmonically on a rigid slab, with imaginary modes and those under 50 cm⁻¹ raised to that, which understates the entropy of what is loosely bound.", "°C": [200, 300, 400], "forward": {"rev-vdW-DF2_zero_point_change_to_the_top_eV": -0.2, "rev-vdW-DF2_prefactor_over_the_top_at_300_°C_per_s": "7.3e+12", "log10_rate_constant_per_s": {"rev-vdW-DF2": [5.7, 7.0, 8.0], "r²SCAN+rVV10": [4.1, 5.6, 6.8], "optB88-vdW": [5.4, 6.8, 7.7], "RPBE": [5.0, 6.4, 7.4], "range": [1.6, 1.4, 1.2], "range_without_RPBE": [1.6, 1.4, 1.2]}}, "backward": {"rev-vdW-DF2_zero_point_change_to_the_top_eV": -0.1, "rev-vdW-DF2_prefactor_over_the_top_at_300_°C_per_s": "1.2e+13", "log10_rate_constant_per_s": {"rev-vdW-DF2": [1.6, 3.7, 5.1], "r²SCAN+rVV10": [-0.2, 2.2, 3.9], "optB88-vdW": [1.1, 3.3, 4.8], "RPBE": [0.7, 2.9, 4.5], "range": [1.8, 1.5, 1.2], "range_without_RPBE": [1.8, 1.5, 1.2]}}}, "in_rev-vdW-DF2": {"apart": {"OH*": "O to 1 Mo and 1 Si", "H*": "H to 1 Mo and 1 Si", "O*": "O to 2 Si"}, "along_the_path": {"before": {"eV_against_the_top_on_the_structures_mesh": -0.86, "parting_O1–H2_Å": 0.98, "bonded": "O to 1 Mo and 1 Si"}, "top": {"eV_against_the_top_on_the_structures_mesh": 0.0, "parting_O1–H2_Å": 1.44, "bonded": "O to 1 Mo and 1 Si"}, "after": {"eV_against_the_top_on_the_structures_mesh": -0.82, "parting_O1–H2_Å": 2.71, "bonded": "O to 1 Mo and 1 Si; H to 1 Mo and 1 Si"}}, "at_the_top": {"bonds_to_the_slab_Å": {"O1–Si(s)": [1.68], "O1–Mo(s)": [2.18]}, "bader_charge_e": -1.25, "bader_charges_e": {"O1": -1.34, "H2": 0.09}, "work_function_eV": {"clean": 5.07, "with_it": 5.06}, "d_band_centre_of_the_bonded_atoms_when_clean_eV": -0.1, "largest_move_of_a_slab_atom_Å": 0.37, "wavenumbers_cm-1": "1388i 268 346 512 610 940", "structure_Å": "O1 0.00 0.00 0.49; H2 0.81 -1.10 0.03; Mo(s) 0.81 1.16 -1.17; Si(s) -1.60 -0.33 0.07"}}, "run_times": ["a search for a fragment's poses with the learned potential PET-MAD (62 atoms): 79 s on 16 vCPUs (AMD EPYC).", "a search for a step's saddles with the learned potential PET-MAD (62 atoms): 445 s on 16 vCPUs (Intel Xeon).", "rev-vdW-DF2 search for a saddle and its ends in our DFT code, with the learned potential PET-MAD choosing the steps, 2 runs (62 atoms): 144 to 631 s each on 16 vCPUs (AMD EPYC, Intel Xeon).", "rev-vdW-DF2 relaxation of a slab in our DFT code (60 atoms): 35 s on 16 vCPUs (Intel Xeon).", "rev-vdW-DF2 single point on a slab in our DFT code, with a search for lower electronic states, 3 runs (60 to 62 atoms): 17 to 211 s each on 16 vCPUs (AMD EPYC).", "r²SCAN+rVV10 single point on a slab in our DFT code, with a search for lower electronic states, 2 runs (60 to 62 atoms): 61 to 104 s each on 16 vCPUs (AMD EPYC, Intel Xeon).", "optB88-vdW single point on a slab in our DFT code, with a search for lower electronic states, 2 runs (60 to 62 atoms): 72 to 101 s each on 16 vCPUs (Intel Xeon).", "RPBE single point on a slab in our DFT code, with a search for lower electronic states, 2 runs (60 to 62 atoms): 21 to 34 s each on 16 vCPUs (Intel Xeon).", "searches for saddles and their ends with a learned potential, and not DFT (62 atoms): 12 s on one shared H100.", "rev-vdW-DF2 force constants of an adsorbate by finite differences in our DFT code (62 atoms): 181 s on 16 vCPUs (Intel Xeon)."]}